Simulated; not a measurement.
{"formula": "Hf4CoGa", "space_group": "P4/mcc", "property": "Bader charges", "method": {"name": "r²SCAN, with Bader's analysis of the density", "program": "our DFT code", "known_error": "In our tests on over 100 crystals, our DFT code's and VASP's mean charges of an element differed by 0.01 e in the median, and by about 0.3 e at most, in perchlorates, where our DFT code's match a calculation with all the electrons."}, "notes": ["A Bader charge is not an oxidation state: in a salt it's usually smaller, and in an alloy it also counts how the atoms share the space.", "Our own script averages the atoms' charges, and gives any maximum of the density on a bond between two like atoms of a non-metal or metalloid to those atoms.", "Electrons between the atoms, as in an electride, count as an atom's unless the density has a maximum there.", "The values leave out spin–orbit coupling.", "The remaining notes are on the crystal's structure and ground state.", "r²SCAN puts the magnetic metals Cr, Fe and Co too low in energy beside many of their compounds, so one that has been made can seem unstable, most of all where that element is among its competing phases."], "caution": "The crystal's structure or ground state is in some doubt; see the notes after the results.", "structure": {"cell": {"a": 6.469, "c": 5.392}, "sites": [["Hf", "8m", 0.1504, 0.3221, 0], ["Co", "2a", 0, 0, 0.25], ["Ga", "2c", 0.5, 0.5, 0.25]], "relaxed_in": "r²SCAN", "starting_structure": "a calculated one from the Alexandria database"}, "values": {"mean_charges_e": {"Hf": 0.87, "Co": -1.99, "Ga": -1.48}, "mean_basin_volumes_Å3": {"Hf": 18.1, "Co": 19.0, "Ga": 21.5}}, "ground_state": {"method": "r²SCAN", "program": "our DFT code", "energy_above_hull_meV_per_atom": 51, "magnetic_order": "antiferromagnetic", "kind_of_order_is_decided_in_this_method": false}, "notes_on_the_results": {"notes": ["The remaining notes are on the crystal's structure and ground state.", "The magnetic order is undecided, since the lowest states are too close to rank with confidence. DFT often gives a metal weak moments that the real one lacks, so this one's may not be real."]}, "run_times": {"this_property": ["Our DFT code, r²SCAN single point with Bader charges (24 atoms, 192 k-points, spin-polarised): 86 s on 16 vCPUs (AMD EPYC)."]}}